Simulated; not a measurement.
{"formula": "MgAg2ZnGa2", "space_group": "P2_1/m", "property": "relaxed structure and formation energy", "method": {"name": "r²SCAN", "program": "dft", "known_error": "On alloys and other crystals with few anions or none in our tests, it missed measured formation enthalpies by 0.05 eV per atom and volumes by 1.5% on average. Its competing phases and elements may have used any of our builds. Put on one zero, their energies agreed within 0.13 meV per atom in nine of ten, but about one magnetic run in fifty ended in another state."}, "notes": ["A learned potential took the relaxation's first steps, and DFT finished it. No distortion of lower symmetry was looked for, except any that an order of spins or orbitals brings, so the crystal may be unstable against one.", "The hull is built from a list of measured and predicted phases of these elements, in the same method. Most of those were relaxed by a learned potential and then loosely by DFT, which in a few left the potential's cell as it was.", "In our tests the cohesive energies of 22 transition metals missed by 0.4 eV per atom on average, and a compound carries its elements' errors in proportion.", "The states at the Fermi level are averaged over about 0.1 eV.", "A label such as Ag1 counts that element's sites, in the structure's order.", "The formation energy is relative to hcp Mg, fcc Ag, hcp Zn and α-Ga.", "Our list of phases has no other structure of this formula, so none was compared."], "values": {"formation_energy_eV_per_atom": -0.017, "energy_above_hull_meV_per_atom": 83, "cohesive_energy_eV_per_atom": 2.45, "band_gap_eV": 0.0, "states_at_fermi_level_per_eV_per_atom": 0.24, "unenhanced_sommerfeld_coefficient_mJ_per_K2_per_mol_of_atoms": 0.57, "density_g_per_cm3": 6.75, "volume_Å3_per_atom": 18.24, "magnetic_order": "none", "dimensions_of_bonding": 3, "is_polar": false, "nearest_neighbours_Å": {"Ga–Ga": 2.55, "Zn–Ga": 2.56, "Ag–Zn": 2.58, "Mg–Zn": 2.78}, "neighbours": {"Mg": "3 Zn (1 at 2.78 and 2 at 3.47 Å), 7 Ag at 2.90 to 3.48 Å and 2 Ga at 3.04 Å", "Ag1": "3 Zn (1 at 2.58 and 2 at 2.95 Å), 2 Ga at 2.69 Å, 1 Ag at 2.89 Å and 4 Mg (2 at 2.94, 1 at 3.26 and 1 at 3.48 Å)", "Ag2": "1 Zn at 2.60 Å, 4 Ga (2 at 2.63 and 2 at 2.80 Å), 3 Ag (1 at 2.89 and 2 at 2.95 Å) and 3 Mg (1 at 2.90 and 2 at 2.99 Å)", "Zn": "4 Ga (2 at 2.56 and 2 at 2.85 Å), 4 Ag (1 at 2.58, 1 at 2.60 and 2 at 2.95 Å) and 3 Mg (1 at 2.78 and 2 at 3.47 Å)", "Ga": "3 Ga (1 at 2.55, 1 at 2.62 and 1 at 2.74 Å), 2 Zn at 2.56 and 2.85 Å, 3 Ag (1 at 2.63, 1 at 2.69 and 1 at 2.80 Å) and 1 Mg at 3.04 Å"}, "shortest_distances_of_other_pairs_Å": {"Zn–Zn": 3.98}, "lowest_mixture_of_other_formulas": [{"formula": "Mg2Ga5", "space_group": "I4/mmm", "share_of_atoms": 0.438, "formation_energy_eV_per_atom": -0.137, "structure_is_from": "the Materials Project"}, {"formula": "Ag6Zn7", "space_group": "R-3m", "share_of_atoms": 0.271, "formation_energy_eV_per_atom": -0.052, "structure_is_from": "Alexandria"}, {"formula": "MgAg3", "space_group": "Cmcm", "share_of_atoms": 0.167, "formation_energy_eV_per_atom": -0.13, "structure_is_by_analogy": true}, {"formula": "Ag4ZnGa", "space_group": "Pnma", "share_of_atoms": 0.125, "formation_energy_eV_per_atom": -0.036, "structure_is_from": "Alexandria"}], "energy_above_that_mixture_meV_per_atom": 83}, "structure": {"cell": {"a": 6.597, "b": 5.169, "c": 6.925, "beta": 112.02}, "sites": [["Mg", "2e", 0.1657, 0.25, 0.3408], ["Ag", "2e", 0.6904, 0.25, 0.4485], ["Ag", "2e", 0.9386, 0.25, 0.8917], ["Zn", "2e", 0.5146, 0.25, 0.7237], ["Ga", "4f", 0.2805, 0.5037, 0.8821]], "relaxed_in": "r²SCAN", "before_relaxation": {"source": "a calculated one from the Alexandria database", "space_group": "P2_1/m", "cell": {"a": 6.665, "b": 5.248, "c": 7.041, "beta": 112.61}, "sites": [["Mg", "2e", 0.1726, 0.25, 0.3376], ["Ag", "2e", 0.6994, 0.25, 0.4507], ["Ag", "2e", 0.9394, 0.25, 0.8929], ["Zn", "2e", 0.5145, 0.25, 0.7186], ["Ga", "4f", 0.2815, 0.5031, 0.8804]]}}, "notes_on_the_results": {"notes": ["No lower state came from starting with parallel spins.", "Its electrons could fill whole bands, but these overlap the next by at least 1.17 eV."]}, "run_times": {"relaxation_and_ground_state": ["The learned potential PET-MAD, first guess at the structure, which DFT may not use (12 atoms): 11 s on 4 vCPUs (AMD EPYC).", "r²SCAN single point, 2 runs (12 atoms): 27 s (48 k-points, spin-polarised) and 27 s (150 k-points, light settings) on 4 vCPUs.", "r²SCAN single point, 3 runs (12 atoms): from 8 s (150 k-points, spin-polarised, light settings) to 9 s (420 k-points) on 16 vCPUs (AMD EPYC), summing to 25 s.", "r²SCAN relaxation, 2 runs (12 atoms): 20 s (180 k-points, 7 steps) and 67 s (420 k-points, 6 steps) on 16 vCPUs (Intel Xeon).", "r²SCAN single point with band energies (12 atoms, 216 k-points, bands at 312 k-points): 11 s on 16 vCPUs (AMD EPYC).", "Together these used 37 vCPU-minutes."]}}